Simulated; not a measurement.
{"formula": "In2AlN3", "space_group": "Cmc2_1", "property": "Bader charges", "method": {"name": "r²SCAN, with Bader's analysis of the density", "program": "our DFT code", "known_error": "In our tests on over 100 crystals, our DFT code's and VASP's mean charges of an element differed by 0.01 e in the median, and by about 0.3 e at most, in perchlorates, where our DFT code's match a calculation with all the electrons."}, "notes": ["Sites are numbered by element in the order of the structure's list, and are given only where an element's atoms differ by 0.05 e or more.", "A Bader charge is not an oxidation state: in a salt it's usually smaller, and in an alloy it also counts how the atoms share the space.", "Our own script averages the atoms' charges, and gives any maximum of the density on a bond between two like atoms of a non-metal or metalloid to those atoms.", "The remaining notes are on the crystal's structure and ground state.", "The gap in r²SCAN is typically 20 to 30% too narrow, by our tests."], "values": {"mean_charges_e": {"In": 1.55, "Al": 2.48, "N": -1.86}, "charges_of_unlike_sites_e": {"N1": -2.0, "N2": -1.79}, "mean_basin_volumes_Å3": {"In": 14.8, "Al": 3.9, "N": 16.0}}, "structure": {"cell": {"a": 10.206, "b": 5.874, "c": 5.442}, "sites": [["In", "8b", 0.1619, 0.1736, 0], ["Al", "4a", 0, 0.341, 0.4976], ["N", "4a", 0, 0.3681, 0.1487], ["N", "8b", 0.1512, 0.1817, 0.601]], "relaxed_in": "r²SCAN", "starting_structure": "a calculated one from the Alexandria database"}, "ground_state": {"method": "r²SCAN", "program": "our DFT code", "energy_above_hull_meV_per_atom": 12, "magnetic_order": "none"}, "run_times": {"this_property": ["Our DFT code, r²SCAN single point with Bader charges (12 atoms, 240 k-points): 22 s on 4 vCPUs (AMD EPYC)."]}}